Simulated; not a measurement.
{"formula": "Pu2Ir5B4", "space_group": "Fmmm", "property": "magnetic ground state among collinear orders", "method": {"name": "r²SCAN", "program": "dft", "known_error": "On compounds of Ce, Yb and the actinides in our tests, it told rightly whether a magnet has a net moment or is an antiferromagnet in 29 of 41, and gave moments to 30 of 43 that have no magnetic order."}, "notes": ["The moments are spins alone, and a site's is that within a sphere whose radius is about 0.4 of its atom's shortest bond.", "A label such as Ir1 counts that element's sites, in the structure's order.", "The values with spin–orbit coupling rest on a further run, with no atom moved and the spins started along c. All the others leave it out. A small change in an actinide's spin doesn't show that the coupling matters little.", "The polarisation is averaged over about 0.1 eV.", "A partly filled 5f shell has several states in r²SCAN, and a calculation can end in one that is up to 0.1 eV per atom above the lowest, with another gap and another ranking of the magnetic orders. In our tests, r²SCAN's volumes for metals with moments on plutonium ran from 6% too small to 10% too large.", "The moments on plutonium are the spins alone, without the orbital moment, which opposes the spin and is usually as large or larger. The real moments on plutonium, and their order, may be quite different, and in many such metals they vanish. With five 5f electrons plutonium's real moment is about 1 μB at most, and with six it is zero, so a larger spin here doesn't mean a larger real moment.", "DFT can miss strong correlation in the 5f bands of plutonium, so the real states at the Fermi level may be quite different.", "r²SCAN can give a metal moments that are too large, or that the real one lacks, and can choose the wrong order."], "caution": "Some of these results are doubtful; see the notes after them.", "values": {"magnetic_order": "ferromagnetic", "kind_of_order_is_decided_in_this_method": true, "net_moment_μB_per_formula_unit": 10.61, "magnetisation_T": 0.8, "site_moments_μB": {"Pu": 4.96, "Ir1": -0.05, "Ir2": -0.06}, "spin_polarisation_at_fermi_level_percent": 70, "with_spin_orbit": {"sizes_of_spin_moments_μB": {"Pu": 4.71}, "net_spin_moment_μB_per_formula_unit": 10.11}, "without_it_on_the_same_k_points": {"sizes_of_spin_moments_μB": {"Pu": 4.95}, "net_spin_moment_μB_per_formula_unit": 10.57}, "list_of_orders": [{"order": "parallel spins", "energy_meV_per_magnetic_atom": 0}, {"order": "spins opposed in none of the Pu–Pu pairs at 3.13 Å, all at 3.72 Å and all at 5.56 Å", "energy_meV_per_magnetic_atom": 15.9}, {"order": "spins opposed in none of the Pu–Pu pairs at 3.13 Å, half at 3.72 Å and half at 5.56 Å", "energy_meV_per_magnetic_atom": 23}, {"order": "spins opposed in none of the Pu–Pu pairs at 3.13 Å, half at 3.72 Å and none at 5.56 Å", "energy_meV_per_magnetic_atom": 25}, {"order": "spins opposed in all of the Pu–Pu pairs at 3.13 Å, none at 3.72 Å and none at 5.56 Å", "energy_meV_per_magnetic_atom": 34}]}, "structure": {"cell": {"a": 5.503, "b": 9.929, "c": 11.278}, "sites": [["Pu", "8i", 0, 0, 0.3613], ["Ir", "4a", 0, 0, 0], ["Ir", "8e", 0.25, 0.25, 0], ["Ir", "8f", 0.25, 0.25, 0.25], ["B", "16m", 0, 0.1582, 0.1319]], "relaxed_in": "r²SCAN", "starting_structure": "a calculated one from the Open Quantum Materials Database"}, "ground_state": {"method": "r²SCAN", "program": "dft", "energy_above_hull_meV_per_atom": 0}, "notes_on_the_results": {"notes": ["By their coarse meshes of k-points, the list's energies can be several meV off.", "This is the lowest state found from 11 collinear starts. The list's distances and energies, per Pu, are from rougher runs with fewer k-points, on the structure relaxed from parallel spins. With the two compared states relaxed and with the full k-points, the best other state of short period lies 12.5 meV per Pu higher. An order that turns over less often, as with two layers up and two down, or unevenly, as with one spin in four, lies closer to parallel spins, at +5.7 meV per Pu with the full k-points, but isn't counted as the best other state. The list leaves out further states, from +25 up."]}}